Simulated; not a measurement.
{"formula": "NbNi5Pt6", "space_group": "Cmmm", "property": "magnetic ground state among collinear orders", "method": {"name": "r²SCAN", "program": "dft", "known_error": "On metals of V to Ni other than oxides and halides in our tests, it told rightly whether a magnet has a net moment or is an antiferromagnet in 82 of 96, made strong magnets' net moments 14% too large on average, and gave moments to 13 of 22 that have no magnetic order. Its competing phases and elements may have used any of our builds. Put on one zero, their energies agreed within 0.13 meV per atom in nine of ten, but about one magnetic run in fifty ended in another state."}, "notes": ["The moments are spins alone, and a site's is that within a sphere whose radius is about 0.4 of its atom's shortest bond.", "A label such as Ni1 counts that element's sites, in the structure's order.", "The values with spin–orbit coupling rest on a further run, with no atom moved and the spins started along c. All the others leave it out.", "Moments that are too large can reverse the polarisation's sign, as they do in iron.", "In our tests r²SCAN made most magnetic metals' net moments too large, a few by over half. A weak moment can be several times too large, and even a large one may not be real."], "caution": "Some of these results are doubtful; see the notes after them.", "values": {"magnetic_order": "ferromagnetic", "kind_of_order_is_decided_in_this_method": true, "net_moment_μB_per_formula_unit": 4.58, "magnetisation_T": 0.33, "site_moments_μB": {"Nb": -0.13, "Ni1": 0.89, "Ni2": 0.61, "Ni3": 0.92, "Pt1": 0.17, "Pt2": 0.21}, "spin_polarisation_at_fermi_level_percent": -56, "with_spin_orbit": {"sizes_of_spin_moments_μB": {"Ni": {"from": 0.59, "to": 0.89}, "Pt": 0.18}, "net_spin_moment_μB_per_formula_unit": 4.44}, "without_it_on_the_same_k_points": {"sizes_of_spin_moments_μB": {"Ni": {"from": 0.63, "to": 0.92}, "Pt": 0.19}, "net_spin_moment_μB_per_formula_unit": 4.64}, "list_of_orders": [{"order": "parallel spins", "energy_meV_per_magnetic_atom": 0}, {"order": "spins opposed in all of the Ni1–Ni3 pairs at 2.66 Å, none of the Ni2–Ni2 pairs at 2.71 Å, none of the Ni3–Ni3 pairs at 2.82 Å and none of the Ni2–Ni3 pairs at 3.69 Å", "energy_meV_per_magnetic_atom": 16.8}, {"order": "spins opposed in none of the Ni1–Ni3 pairs at 2.66 Å, none of the Ni2–Ni2 pairs at 2.71 Å, none of the Ni3–Ni3 pairs at 2.82 Å and half of the Ni2–Ni3 pairs at 3.69 Å", "energy_meV_per_magnetic_atom": 18.3}]}, "structure": {"cell": {"a": 3.849, "b": 11.504, "c": 7.374}, "sites": [["Nb", "2a", 0, 0, 0], ["Ni", "2d", 0, 0, 0.5], ["Ni", "4i", 0, 0.3331, 0], ["Ni", "4j", 0, 0.3399, 0.5], ["Pt", "4l", 0, 0.5, 0.2503], ["Pt", "8n", 0, 0.1687, 0.2551]], "relaxed_in": "r²SCAN", "starting_structure": "a calculated one from the Alexandria database"}, "ground_state": {"method": "r²SCAN", "program": "dft", "energy_above_hull_meV_per_atom": 13}, "notes_on_the_results": {"notes": ["By their coarse meshes of k-points, the list's energies can be several meV off.", "The polarisation is averaged over about 0.1 eV, and is negative since it favours the minority spin.", "This is the lowest state found from 27 collinear starts. The list's distances and energies, per Ni, are from rougher runs with fewer k-points, on the structure relaxed from parallel spins. With the two compared states relaxed and with the full k-points, the best other state lies 14.0 meV per Ni higher. The list leaves out further states, from +19.8 up."]}}